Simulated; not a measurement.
{"formula": "C4H14Cl2N2O6Zn", "space_group": "C2/c", "property": "effective masses", "method": {"name": "r²SCAN+rVV10 without spin–orbit coupling or phonons, as the bare bands' conductivity masses, averaged over each edge's carriers at 300 K", "program": "The DFT code and BoltzTraP2 26.3.1"}, "notes": ["A carrier's mass is the harmonic mean over directions.", "The distance to the next band is the least at one k-point, among the states within 0.1 eV of the edge.", "Values are capped at 50 mₑ. A heavier mass is only rough, and the interpolation's noise can make it far too light.", "Coordinates of k are in the reciprocal axes of the conventional cell.", "The remaining notes are on the crystal's structure and ground state.", "In a crystal of molecules, the gap in r²SCAN+rVV10 was typically 35 to 45% narrower than by G₀W₀ in our tests."], "values": {"electron_mass_mₑ": 3.0, "electron_masses_by_direction_mₑ": {"along b": 1.5, "at 10° from c": 3.8, "at 10° from the normal to the bc plane": 16}, "electron_density_of_states_mass_mₑ": 4.7, "effective_density_of_conduction_states_at_300_K_per_cm3": 2.5e+20, "conduction_bottom_at": "zone-boundary point k = (0.5, 0.5, 0)", "distance_to_the_next_conduction_band_eV": 0.06, "hole_mass_mₑ": 10, "hole_masses_by_direction_mₑ": {"at 20° from the normal to the bc plane": 3.8, "at 20° from c": "over 50", "along b": "over 50"}, "hole_density_of_states_mass_mₑ": 12, "effective_density_of_valence_states_at_300_K_per_cm3": 1e+21, "valence_top_at": "zone-boundary point k = (1, 0, 0)", "distance_to_the_next_valence_band_eV": 0.0}, "structure": {"cell": {"a": 14.216, "b": 6.828, "c": 12.577, "beta": 118.3}, "sites": [["N", "8f", 0.157, 0.232, 0.131], ["H", "8f", 0.0042, 0.1881, -0.0152], ["H", "8f", 0.0216, 0.0987, 0.1255], ["H", "8f", 0.1772, 0.3307, 0.0838], ["H", "8f", 0.1878, 0.0963, 0.1254], ["H", "8f", 0.1943, 0.2759, 0.2214], ["H", "8f", 0.1909, 0.2387, 0.567], ["H", "8f", 0.2061, 0.3848, 0.3952], ["Zn", "4e", 0, 0.7182, 0.25], ["C", "8f", 0.0091, 0.4014, 0.3983], ["C", "8f", 0.0403, 0.2188, 0.0811], ["O", "8f", 0.0549, 0.4749, 0.6761], ["O", "8f", 0.1086, 0.4158, 0.4539], ["O", "8f", 0.2385, 0.1441, 0.6275], ["Cl", "8f", 0.1362, 0.0849, 0.8632]], "relaxed_in": "r²SCAN+rVV10", "starting_structure": "a measured one from the Crystallography Open Database"}, "ground_state": {"method": "r²SCAN+rVV10", "program": "dft", "energy_above_hull_meV_per_atom": 77, "magnetic_order": "none"}, "notes_on_the_results": {"notes": ["Holes, whose edge lies at the zone-boundary point k = (1, 0, 0): 3.76 mₑ at 20° from the normal to the bc plane, 62 at 20° from c and 65 along b, with a harmonic mean of 10.1. Their density-of-states mass, with all bands and valleys, is 11.8 mₑ. At the edge's own wavevector, the next band lies 0.12 eV lower. Among the states within 0.1 eV of the edge, that vertical distance falls to zero.", "The remaining notes are on the crystal's structure and ground state.", "Its volume ends 6% smaller than in the measured structure from which it began. The calculation leaves out thermal and zero-point expansion."], "on_the_method": {"known_error": "We have no test on crystals of molecules or on bands as narrow as its electrons' and holes', whose masses depend strongly on the functional, and whose real carriers often hop as small polarons."}}, "run_times": {"this_property": ["r²SCAN+rVV10 single point with band energies, 6 runs (58 atoms, 24 k-points): from 6 s (bands at 7 k-points) to 56 s (bands at 320 k-points) on 16 vCPUs, summing to 3.2 min.", "BoltzTraP2, band interpolation and Boltzmann transport (58 atoms, 13 bands, 435 irreducible k-points): 19 s on 4 vCPUs (AMD EPYC).", "Together these used 52 vCPU-minutes."]}}